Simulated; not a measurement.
{"formula": "AgIn5Se8", "space_group": "P-42m", "property": "point defect", "of": {"defect": "Tb on Ag's site"}, "method": {"name": "HSE06 supercell at one k-point, with the atoms held where r²SCAN+rVV10 left them after a search in PBEsol, and corrected for its size, with the 4f electrons of Tb held in the core, as many as Tb³⁺ has", "program": "VASP 6.6.1, with our DFT code for the band gap and the permittivities, and pydefect 0.10.1 for the correction", "known_error": "This sort of defect wasn't checked systematically, but donors' levels deeper than 0.1 eV were 0.3 eV from measured ones on average, and anion vacancies' 0.5 eV; any level at which the 4f shell of Tb gains or loses an electron is missing, and so is any charge that needs one."}, "notes": ["Charges from +2 to 0 were calculated, in a supercell of 56 atoms whose images lie 11.6 Å apart. There, at one mean-value k-point, away from Γ, VASP relaxed ten defect structures with PBEsol, and then, with r²SCAN+rVV10, the best at each charge that the defect held. A relaxation stops, often at its first step in the second functional, once it is predicted to gain under 4 meV more in the first or 8 meV in the second, and that gain is counted. One that runs out of steps may have up to 50 meV left. The size correction (after Kumagai and Oba) uses a static permittivity of 10.4 to 11.5 by axis.", "Only the nearest neighbours are listed, so longer bonds may be left out.", "A shallow level's depth isn't the hybrid's own, since the model takes its mass and permittivity from the study in r²SCAN.", "The remaining notes are on the crystal's structure and ground state.", "A real form can lie above another if it is made at high pressure or temperature. DFT can also misrank two forms, as r²SCAN puts rutile above anatase, and hcp Co above bcc.", "r²SCAN+rVV10 puts Cu's and Ag's filled d levels too high, so such a compound's gap is typically 0.6 to 1.1 eV too narrow, and can close."], "caution": "Some of these results are doubtful; see the notes after them.", "structure": {"cell": {"a": 5.799, "c": 11.761}, "sites": [["Ag", "1a", 0, 0, 0], ["In", "1b", 0.5, 0.5, 0.5], ["In", "4m", 0, 0.5, 0.2453], ["Se", "4n", 0.225, 0.225, 0.3883], ["Se", "4n", 0.2754, 0.2754, 0.8836]], "relaxed_in": "r²SCAN+rVV10", "starting_structure": "a measured one from the Crystallography Open Database"}, "values": {"host_band_gap_eV": 1.18, "stable_charges": [2, 1, 0], "further_charges_may_be_stable": true, "transition_levels": [{"charges": "+2/+1", "above_valence_band_eV": 1.12, "below_conduction_band_eV": 0.06, "kind": "shallow donor"}, {"charges": "+1/0", "above_valence_band_eV": 1.17, "below_conduction_band_eV": 0.02, "kind": "shallow donor"}]}, "ground_state": {"method": "r²SCAN+rVV10", "program": "our DFT code", "energy_above_hull_meV_per_atom": 6, "magnetic_order": "none"}, "notes_on_the_results": {"notes": ["VASP then ran HSE06 on two of the defect's structures and on the perfect cell, with the atoms held. Those are the states that were stable in r²SCAN or might become so, and the hybrid hasn't tested any other charge. The valence-band top is the perfect cell's highest level, moved by r²SCAN's step from its k-point to the true top, and the gap of 1.2 eV is HSE06's by our DFT code.", "As the Fermi level rises through the gap, the defect's charge goes from +2 to +1, then 0. (+2/+1) is shallow: no deeper state of its electron was found, and a hydrogen-like model with a calculated band mass of 0.14 free-electron masses binds it by roughly 0.063 eV. (+1/0) is shallow: no deeper state of its electron was found, and a hydrogen-like model with a calculated band mass of 0.14 free-electron masses binds it by roughly 0.016 eV. No negative state was found to be stable in the gap.", "Counting from the valence-band top, the study from r²SCAN+rVV10's energies, in the same gap, has (+2/+1) shallow, about 0.063 eV from the conduction-band bottom by a hydrogen-like model; (+1/0) shallow, about 0.016 eV from the conduction-band bottom by a hydrogen-like model.", "At a charge of +2, it has 4 Se at 2.73 Å, where Ag had 4 Se at 2.64 Å.", "In HSE06 some of the charge is in a band at a charge of +1, so that state is left out.", "The 4f electrons of Tb are held in the core, so any band edge, level or trapping that they would bring is left out. No run was made at a negative charge, since the search stops where PBEsol shows no level of the defect's own for more electrons, so such a state isn't ruled out.", "These further numbers aren't settled. A state at a charge of +1 isn't counted, since some of the charge is in a band. If it is counted, then by HSE06's own states, at +2 and +1, (+2/+1) lies 0.31 eV inside the conduction band. The energy of so spread an electron depends on the cell. At its one k-point, the perfect crystal's lowest empty level lies 0.76 eV above the conduction-band bottom, and the electron gains up to 0.08 eV by exchange with itself.", "The remaining notes are on the crystal's structure and ground state.", "The crystal lies 6 meV per atom above another structure of this formula, one built by analogy with a form of AgIn₅S₈, in space group F-43m."]}, "run_times": {"this_property": ["Our DFT code, r²SCAN single point, 2 runs (14 atoms): 17 s (32 k-points) and 29 s (100 k-points) on 4 vCPUs (AMD EPYC).", "Our DFT code, r²SCAN single point with band energies (14 atoms, 64 k-points, bands at 59 k-points): 21 s on 16 vCPUs (AMD EPYC).", "Our DFT code, r²SCAN single point with band energies (14 atoms, 64 k-points, bands at 14 k-points): 31 s on 4 vCPUs (AMD EPYC).", "Our DFT code, HSE06 single point with band energies (14 atoms, 75 k-points, bands at 2 k-points): 4.1 min on 16 vCPUs (AMD EPYC).", "Our DFT code, r²SCAN single point with band energies (14 atoms, 75 k-points, bands at 4 k-points): 15 s on 4 vCPUs (AMD EPYC).", "Our DFT code, r²SCAN DFPT Γ-point phonons, permittivity and Born charges with their ground state (14 atoms, 100 k-points, 405-point k-mesh for the density and further k-points of its own for the field's response): 4.1 min on 16 vCPUs (AMD EPYC).", "pydefect, finite-size charge corrections, 8 runs: 2 to 5 s each on 4 vCPUs (AMD EPYC), summing to 24 s.", "Its runs, timed or not, include those on the perfect crystal, and the semilocal search for the defect's structures."]}}